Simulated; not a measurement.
{"formula": "Na5Nd4Si4O16F", "space_group": "I-4", "property": "point defect", "of": {"defect": "Er on Na's site", "site": ["Na", "8g", 0.0887, 0.3944, 0.4849]}, "method": {"name": "HSE06 supercell at one k-point, with the atoms held where r²SCAN left them after a search in PBEsol, and corrected for its size, with the 4f electrons of Er held in the core, as many as Er³⁺ has", "program": "VASP 6.6.1, with our DFT code for the band gap and the permittivities, and pydefect 0.10.1 for the correction", "known_error": "This sort of defect wasn't checked systematically, but donors' levels deeper than 0.1 eV were 0.3 eV from measured ones on average, and anion vacancies' 0.5 eV; any level at which the 4f shell of Er gains or loses an electron is missing, and so is any charge that needs one."}, "notes": ["The remaining notes are on the crystal's structure and ground state.", "Nd is calculated as trivalent, with its 4f electrons held in the core, so their moment and levels are left out. Its PAW file is pslibrary's, regenerated with an added f projector that was set by agreement with VASP.", "The gap in r²SCAN is usually too narrow, but the 4f levels that are left out, above all Pr's and Tb's, can really lie inside a wide gap, and make the real one narrower still."], "caution": "Some of these results are doubtful; see the notes after them.", "values": {"stable_charges": null, "transition_levels": null}, "structure": {"cell": {"a": 11.922, "c": 5.483}, "sites": [["Na", "2a", 0, 0, 0], ["Na", "8g", 0.0887, 0.3944, 0.4849], ["Nd", "8g", 0.1171, 0.8159, 0.4788], ["Si", "8g", 0.1016, 0.2476, 0.9905], ["O", "8g", 0.0362, 0.2155, 0.7396], ["O", "8g", 0.0464, 0.184, 0.2231], ["O", "8g", 0.106, 0.3835, 0.0293], ["O", "8g", 0.2021, 0.7697, 0.0532], ["F", "2b", 0, 0, 0.5]], "relaxed_in": "r²SCAN", "starting_structure": "a calculated one from the Materials Project"}, "ground_state": {"method": "r²SCAN", "program": "our DFT code", "energy_above_hull_meV_per_atom": 0, "magnetic_order_without_4f_moments": "none"}, "notes_on_the_results": {"notes": ["Charges from +2 to 0 were calculated, in a supercell of 90 atoms whose images lie 11.8 Å apart. There, at one mean-value k-point, away from Γ, VASP relaxed 14 defect structures with PBEsol, and then, with r²SCAN, the best at each charge that the defect held. A relaxation stops, often at its first step in the second functional, once it is predicted to gain under 4 meV more in the first or 8 meV in the second, and that gain is counted. One that runs out of steps may have up to 50 meV left. The size correction (after Kumagai and Oba) uses a static permittivity of 10.3 to 16.3 by axis. Of two sites it is on the one that is lowest at a charge of +2, by 0.08 eV in PBEsol. Its other charges were started only there, and on another site its levels may differ.", "VASP then ran HSE06 on three of the defect's structures and on the perfect cell, with the atoms held. Those are the states that were stable in r²SCAN or might become so, and the hybrid hasn't tested any other charge. The valence-band top is the perfect cell's highest level, moved by r²SCAN's step from its k-point to the true top, and the gap of 6.3 eV is HSE06's by our DFT code. The 4f electrons of Nd are held in the core, so any band edge, level or trapping that they would bring is left out.", "Its levels in HSE06 aren't settled, since not every run finished soundly.", "Counting from the valence-band top, the study from r²SCAN's energies, in the same gap, has (+2/+1) at 5.05 eV; (+1/0) unsettled at 6.04 eV. That study's energy at a charge of +1 isn't plain r²SCAN's, whose self-interaction tends to spread a carrier. The trapped electron's energy is taken from its orbital, as calculated in the same structure without that carrier. Not all of that study's levels are settled.", "These further numbers aren't settled. By HSE06's own states, at +2 and +1, (+2/+1) lies 0.58 eV below the conduction-band bottom."]}, "run_times": {"this_property": ["Our DFT code, r²SCAN single point (30 atoms, 24 k-points): 17 s on 4 vCPUs (AMD EPYC).", "Our DFT code, HSE06 single point with band energies (30 atoms, 24 k-points, bands at 1 k-point): 2.0 min on 16 vCPUs (AMD EPYC).", "Our DFT code, r²SCAN single point with band energies (30 atoms, 81 k-points, bands at 4 k-points): 13 s on 16 vCPUs (AMD EPYC).", "Our DFT code, r²SCAN DFPT Γ-point phonons, permittivity and Born charges with their ground state (30 atoms, 24 k-points): 16 min on 16 vCPUs (AMD EPYC).", "pydefect, finite-size charge corrections, 19 runs: 2 to 4 s each on 4 vCPUs (AMD EPYC), summing to 45 s.", "Its runs, timed or not, include those on the perfect crystal, and the semilocal search for the defect's structures."]}}